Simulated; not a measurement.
{"formula": "SrMg2InSi", "space_group": "I4mm", "property": "Bader charges", "method": {"name": "r²SCAN, with Bader's analysis of the density", "program": "our DFT code", "known_error": "In our tests on over 100 crystals, our DFT code's and VASP's mean charges of an element differed by 0.01 e in the median, and by about 0.3 e at most, in perchlorates, where our DFT code's match a calculation with all the electrons."}, "notes": ["A Bader charge is not an oxidation state: in a salt it's usually smaller, and in an alloy it also counts how the atoms share the space.", "Our own script averages the atoms' charges, and gives any maximum of the density on a bond between two like atoms of a non-metal or metalloid to those atoms.", "Electrons between the atoms, as in an electride, count as an atom's unless the density has a maximum there."], "structure": {"cell": {"a": 4.553, "c": 12.11}, "sites": [["Sr", "2a", 0, 0, 0], ["Mg", "4b", 0, 0.5, 0.2347], ["In", "2a", 0, 0, 0.3859], ["Si", "2a", 0, 0, 0.6054]], "relaxed_in": "r²SCAN", "starting_structure": "a calculated one from the Open Quantum Materials Database"}, "values": {"mean_charges_e": {"Sr": 1.37, "Mg": 1.43, "In": -1.92, "Si": -2.31}, "mean_basin_volumes_Å3": {"Sr": 21.0, "Mg": 8.2, "In": 45.8, "Si": 42.2}}, "ground_state": {"method": "r²SCAN", "program": "our DFT code", "energy_above_hull_meV_per_atom": 6, "magnetic_order": "none"}, "run_times": {"this_property": ["Our DFT code, r²SCAN single point with Bader charges (5 atoms, 800 k-points): 15 s on 4 vCPUs (AMD EPYC)."]}}